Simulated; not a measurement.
{"formula": "KGeO2(OH)", "space_group": "Cmc2_1", "property": "point defect", "of": {"defect": "Ge vacancy", "site_is_one_of": [["Ge", "4a", 0, 0.2366, 0.7321], ["Ge", "4a", 0, 0.2653, 0.3591], ["Ge", "8b", 0.2028, 0.2604, 0.5435]]}, "method": {"name": "r²SCAN supercell at one k-point, searched from several starting structures in PBEsol, corrected for its size, and set against HSE06's band edges", "program": "VASP 6.6.1, with our DFT code for the band edges and the permittivity, and pydefect 0.10.1 for the correction"}, "notes": ["Only the nearest neighbours are listed, so longer bonds may be left out.", "The remaining notes are on the crystal's structure and ground state.", "The gap in r²SCAN is typically 20 to 30% too narrow, by our tests."], "caution": "Some of these results are doubtful; see the notes after them.", "structure": {"cell": {"a": 11.887, "b": 9.973, "c": 11.494}, "sites": [["K", "4a", 0, 0.065, 0], ["K", "4a", 0, 0.4338, 0.0922], ["K", "8b", 0.246, 0.0122, 0.2958], ["Ge", "4a", 0, 0.2366, 0.7321], ["Ge", "4a", 0, 0.2653, 0.3591], ["Ge", "8b", 0.2028, 0.2604, 0.5435], ["O", "4a", 0, 0.0672, 0.7409], ["O", "4a", 0, 0.1895, 0.2202], ["O", "4a", 0, 0.3098, 0.8722], ["O", "4a", 0, 0.4344, 0.3475], ["O", "8b", 0.1168, 0.1902, 0.4316], ["O", "8b", 0.1166, 0.3147, 0.6615], ["O", "8b", 0.2204, 0.104, 0.0023], ["O", "8b", 0.2205, 0.3806, 0.0902], ["H", "4a", 0, 0.0895, 0.229], ["H", "4a", 0, 0.4096, 0.8627], ["H", "8b", 0.2467, 0.4692, 0.0529]], "relaxed_in": "r²SCAN", "starting_structure": "a guess, made by putting other elements into another crystal's structure, and relaxing or resizing it with learned potentials"}, "values": {"stable_charges": null, "transition_levels": null, "formation_energy_with_fermi_level_at_valence_band_top_eV": null, "formation_energy_with_fermi_level_in_mid_gap_eV": null}, "ground_state": {"method": "r²SCAN", "program": "our DFT code", "energy_above_hull_meV_per_atom": 0, "magnetic_order": "none"}, "notes_on_the_results": {"notes": ["Charges from +2 to −4 were calculated, in a supercell of 96 atoms whose images lie 10.0 Å apart. There, at one mean-value k-point, away from Γ, VASP relaxed 55 defect structures with PBEsol, and then, with r²SCAN, the best at each charge that the defect held. A relaxation stops, often at its first step in the second functional, once it is predicted to gain under 4 meV more in the first or 8 meV in the second, and that gain is counted. One that runs out of steps may have up to 50 meV left. The size correction (after Kumagai and Oba) uses a static permittivity taken as 6.5 to 11.9 by axis. In our DFT code's perturbation theory with r²SCAN a polar vibration is too near zero in frequency to fix the permittivity, and that vibration is taken as real and very soft.", "The band edges are HSE06's, by our DFT code, 5.4 eV apart. Aligned by the mean electrostatic potential, HSE06's valence-band top lies 0.77 eV below r²SCAN's, and its conduction-band bottom 0.35 eV above r²SCAN's, whose gap is 4.23 eV with the supercell's settings. Unless it is said below, a deep level stays put while those edges move, so its depth changes by that edge's shift.", "The defect's levels aren't settled, since at a charge of −2 and −4 a run didn't finish or didn't settle, and at a charge of +2 the whole cell rearranged. Started from the same rearrangement, the perfect supercell gains nothing that matters in PBEsol, so the rearrangement is the defect's own, and reaches too far for this cell.", "The study goes on without counting those runs of the defect, so none of the numbers below is settled. That leaves no calculated state at a charge of −4, though one there may be stable. It may lie far lower, so any formation energy below may be far too high, and any charge beyond those that were calculated is a guess. Started from the distortion around one of the defect's states, the perfect supercell falls by 0.11 eV in PBEsol, and each state's energy may hold a gain of that kind. As the Fermi level rises through the gap, the defect's charge goes from +1 to 0, then −1, then −2. (+1/0) lies 1.82 eV above the valence-band top and 3.53 eV below the conduction-band bottom. (0/−1) lies 2.44 eV above the valence-band top and 2.92 eV below the conduction-band bottom. (−1/−2) lies 3.65 eV above the valence-band top and 1.70 eV below the conduction-band bottom.", "At a charge of −2, one H atom nearby moves 2.7 Å, into the empty site, and then has 1 O at 1.04 Å, and two O have formed a bond of 1.46 Å. At a charge of −1, with one unpaired electron and 98% of the atoms' spin on two O, one H atom nearby moves 2.5 Å, into the empty site, and then has 1 O at 1.01 Å, and two O have formed a bond of 1.34 Å. At a charge of 0, one H atom nearby moves 2.8 Å, into the empty site, and then has 1 O at 1.02 Å, and 3 atoms have between them formed 2 O–O bonds of 1.42 to 1.50 Å. At a charge of +1, with one unpaired electron and 83% of the atoms' spin on two O, one H atom nearby moves 2.9 Å, into the empty site, and then has 1 O at 0.98 Å, and 3 atoms have between them formed 2 O–O bonds of 1.31 to 1.43 Å.", "Formation energy, not settled: 3.31 eV with the Fermi level in mid-gap (1.72 eV at the valence-band top and −1.07 eV at the conduction-band bottom), under the conditions of growth that favour the defect most, with a chemical potential, counted from the element at 0 K, of −3.59 eV for Ge, in equilibrium with O₂ gas at 1000 K and 1 bar, solid K₂GeO₃ (structure by analogy) and solid K₂Ge(OH)₆ from OQMD. Under the conditions that favour it least, it costs 1.67 eV more. Where the energy is below zero, the defect would form until it had moved the Fermi level.", "At a charge of 0 the defect can capture an electron from the conduction-band bottom, which frees 2.92 eV. Its luminescence isn't settled, since with the atoms held the charge of −1 didn't stay on the defect, so these numbers are only for information. The atoms then rearrange, by 9.0 amu^½ Å in mass-weighted distance, and give 3.30 eV to phonons, which is more than that, so it gives off no light. Of that relaxation, 0.22 eV is the correction for the cell's size, mostly for the ions' polarisation beyond it. The motion and its forces are only those within the cell. An atom moves by 1.5 Å or more, so that distance is too long if a like site lies nearer. By the forces that set off that motion, the phonons' mean energy is 12 meV, and so the Huang–Rhys factor is 281. The two states' parabolas cross 0.01 eV up, which is the classical barrier to capture without light. Any error in HSE06's gap passes into these energies.", "At a charge of +2, +1, 0, −1, −2 and −4 at least one starting structure didn't settle, or rearranged the whole cell, and is left out. It didn't settle on every site, so a lower one may have been missed. At a charge of −2 or above, the vacancy's holes can bond the anions around it in many ways. So further starting structures brought those anions together, or moved one towards the empty site. The most promising new structures, if any, were also relaxed in r²SCAN, and count where it finds them clearly lower. A still lower one isn't ruled out.", "These further numbers aren't settled. Another state at a charge of +2 isn't counted, since the whole cell rearranged. If it is counted, then by r²SCAN's own states, at +2, +1, 0, −1 and −2, (+2/+1) lies 1.09 eV above the valence-band top."], "on_the_method": {"known_error": "This sort of defect wasn't checked systematically, but donors' levels deeper than 0.1 eV were 0.4 eV from measured ones on average, and anion vacancies' 0.6 eV; formation energies were 0.5 eV off for Schottky and Frenkel pairs, nearly all in halides, and a like calculation of neutral oxygen vacancies was 0.8 eV off."}}, "run_times": {"this_property": ["Our DFT code, r²SCAN single point (48 atoms, 16 k-points): 54 s on 4 vCPUs (Intel Xeon).", "Our DFT code, HSE06 single point (48 atoms, 8 k-points): 3.9 min on 16 vCPUs (Intel Xeon).", "Our DFT code, r²SCAN single point with band energies (48 atoms, 32 k-points, bands at 4 k-points): 38 s on 16 vCPUs (Intel Xeon).", "Our DFT code, r²SCAN DFPT Γ-point phonons, permittivity and Born charges with their ground state (48 atoms, 16 k-points, further k-points of its own for the field's response): 2.4 min on 16 vCPUs (AMD EPYC).", "pydefect, finite-size charge corrections, 44 runs: 2 to 4 s each on 4 vCPUs, summing to 1.8 min.", "Its runs, timed or not, include those on the perfect crystal, and any on an element, but not those behind its hull of competing phases."]}}